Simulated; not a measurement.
{"material": "amorphous SiO₂/largely crystalline HfO₂ with an oxide layer of 50% Ca and 50% V", "family": "dipole layers between amorphous silica and largely crystalline hafnia", "design": {"dopant": "V", "codopant": "Ca", "share": 50}, "added_cations_1e14_per_cm2": {"Ca": 3.63, "V": 3.63}, "method": "Learned potentials made this structure. NEP89 quenched the two films, and PET-MAD relaxed them, and then, with every mass set to 25 u, melted the middle of the stack at 5000 K, held it at 3200 K for 4.5 ps, cooled it to 1400 K in 9 ps and then to 100 K, and relaxed it. r²SCAN at 500 eV (PAW, Γ point, dipole correction) then relaxed it for up to 12 steps, towards 0.12 eV/Å. Atoms tagged 0 stayed where the potentials put them, and those tagged 2 moved as one body. The undoped stacks' and crystalline oxides' values were calculated beforehand in the DFT code, with the same PAW files. A threshold shift is the vacuum step of a blank, which is the same stack with a layer of HfO₂, less this stack's.", "check_against_measurements": "This method missed its check: for six elements, differences between mean shifts were 0.32 V off, where 0.25 was allowed and predicting no change gives 0.44. That supports a large change's direction, and not its size. The other quantities are unchecked. No measured shift was compared for Ca. No measured shift was compared for V.", "limits": "There is no silicon channel, gate metal or fixed charge, and the layer was put at the interface by hand. The potentials have no explicit long-range electrostatics. PET-MAD's energies favour large dipoles more than r²SCAN's do, so it probably exaggerates differences between layers. The slab's free faces can set its gap. The melt's height is fixed by an assumed volume for each oxide, which the added thickness mostly repeats.", "note": "This is one small glass. Its step scatters from glass to glass by 0.6 to 1.2 V, depending on the layer, so only the mean of many is a prediction. A state's shares are as the DFT code divides it among the atoms, and another division would give other shares.", "zero_of_the_shifts": "The blank only adds HfO₂ to HfO₂, which should shift nothing, yet its vacuum step lies 0.26 ± 0.05 V from that of the stack with no layer, for an unknown cause. So the zero of these shifts is unsure by about that much, and those from the blank were mostly more negative than the measured ones.", "threshold_shift_of_all_cells_V": {"mean": -0.454, "standard_error": 0.074, "cells": 126, "mean_from_the_stack_with_no_layer": -0.197}, "r2SCAN": {"vacuum_step_hafnia_less_silica_eV": -2.596, "slab_gap_eV": 1.133, "highest_filled_state_shares": {"O": 0.94, "Si": 0.04, "Hf": 0.0, "Ca": 0.02, "V": 0.0}, "lowest_empty_state_shares": {"O": 0.19, "Si": 0.0, "Hf": 0.03, "Ca": 0.0, "V": 0.78}, "threshold_shift_V": 1.494, "largest_force_left_eV_per_angstrom": 0.217, "dopants": {"Ca": {"effective_coordination_number": 3.79, "oxygen_bond_angstrom": 2.31, "share_of_its_oxygens_on_Si": 0.5, "share_of_its_oxygens_on_Hf": 0.29}, "V": {"effective_coordination_number": 3.6, "oxygen_bond_angstrom": 1.715, "share_of_its_oxygens_on_Si": 0.07, "share_of_its_oxygens_on_Hf": 0.67}}, "Si_O_Si_bridges": 44, "oxygens_on_one_Si": 8, "O_O_bonds": 0}, "structure_from_the_learned_potentials": {"cell_angstrom": [10.5, 10.5, 29.0], "elements": "O Si O Si O O Si Si O Si O Si O O O O Si O O O O Si Si O O O Si O O O O O Si O O O O Si O O O O Si O O Si Si Si O O O Si O O Si O O O O O O Si Si O O O O O Si Si Si Si O O O O O Hf O Hf O Hf O O O O Hf O O O Hf O O O Hf Hf O O O O O Hf O O O Hf O O O O O Hf Hf Hf Hf Hf Hf O O Hf O O O O Hf Hf O Hf O O Hf O Hf O O O O Hf Hf Hf O O O O O O O Ca V O V O O O O O V Ca O O Ca Ca O O O V", "tags": "1100011110000011101010000110011010101000100101000000110010011111111111001212111211112212122112111112212212221221121221222122121222221111221212111111111111111111111111", "positions_angstrom": [[3.82, 3.672, 15.195], [6.929, 2.19, 11.135], [5.775, 4.204, 5.415], [0.482, 7.724, 6.058], [7.397, 4.171, 7.425], [2.927, 3.629, 9.775], [5.742, 10.073, 10.906], [5.268, 7.538, 12.329], [6.627, 3.464, 12.122], [7.151, 4.893, 5.978], [1.87, 5.605, 8.294], [2.647, 4.184, 8.304], [4.549, 8.046, 6.316], [10.038, 4.964, 7.29], [6.939, 2.557, 9.54], [6.49, 5.204, 10.316], [6.166, 6.662, 9.725], [0.224, 9.252, 5.514], [7.465, 7.655, 9.635], [6.677, 8.81, 7.429], [5.767, 1.09, 11.487], [1.114, 0.074, 5.966], [10.056, 5.0, 5.658], [2.691, 8.866, 8.219], [0.391, 0.531, 7.335], [7.044, 6.343, 15.475], [2.887, 3.843, 11.372], [0.072, 7.45, 7.634], [1.223, 1.496, 5.185], [10.315, 5.805, 9.838], [1.673, 4.9, 11.681], [8.544, 4.627, 5.154], [2.857, 9.316, 9.807], [0.797, 4.043, 5.178], [2.724, 2.364, 12.015], [3.434, 2.932, 5.47], [6.97, 10.139, 9.832], [5.918, 7.465, 6.947], [4.088, 4.281, 7.568], [10.306, 6.548, 5.176], [4.993, 7.166, 10.757], [8.363, 1.619, 7.52], [0.286, 5.98, 8.314], [10.138, 3.442, 10.928], [2.669, 10.062, 6.02], [5.87, 4.841, 11.779], [9.507, 0.617, 8.142], [7.537, 9.067, 8.775], [5.611, 6.534, 8.24], [2.092, 7.518, 6.006], [8.942, 9.605, 8.247], [4.738, 3.371, 6.372], [8.361, 1.629, 11.628], [9.897, 1.2, 9.582], [7.131, 2.637, 7.909], [1.788, 3.089, 7.432], [9.778, 5.715, 12.398], [5.706, 2.26, 7.142], [6.842, 6.506, 6.01], [6.233, 6.19, 12.727], [4.463, 9.652, 10.049], [9.86, 1.855, 11.044], [7.37, 5.16, 16.449], [4.271, 4.564, 11.869], [5.423, 2.716, 19.962], [2.251, 8.156, 10.68], [6.008, 9.012, 12.167], [2.232, 0.27, 10.314], [2.047, 0.854, 11.844], [0.059, 4.981, 11.243], [1.808, 2.898, 5.794], [3.081, 8.616, 6.654], [9.479, 8.854, 16.441], [2.011, 8.966, 23.842], [9.054, 2.658, 20.092], [5.511, 8.964, 23.838], [7.323, 8.529, 18.277], [9.005, 4.097, 18.66], [5.496, 7.934, 19.84], [3.762, 2.566, 23.404], [2.006, 2.657, 19.827], [3.691, 1.631, 19.704], [2.596, 10.353, 12.991], [0.59, 8.336, 18.706], [3.764, 4.036, 22.013], [7.264, 4.035, 22.022], [5.539, 4.176, 18.502], [2.02, 6.523, 23.786], [0.201, 0.367, 17.948], [0.261, 4.039, 22.025], [7.261, 2.562, 23.408], [4.916, 8.912, 16.431], [5.557, 0.154, 20.153], [9.011, 6.522, 23.793], [2.044, 9.685, 18.137], [0.328, 1.638, 19.697], [3.754, 0.324, 18.136], [0.188, 6.254, 15.322], [2.046, 5.831, 20.114], [2.015, 3.714, 23.834], [7.265, 1.31, 21.822], [5.365, 9.39, 18.282], [3.77, 6.564, 21.828], [0.254, 1.313, 21.827], [9.034, 7.882, 19.979], [5.514, 5.153, 22.31], [0.259, 9.284, 22.028], [7.264, 6.562, 21.831], [3.34, 8.291, 18.668], [3.76, 9.284, 22.021], [9.009, 3.713, 23.842], [7.237, 6.968, 19.719], [0.227, 6.644, 19.724], [3.763, 7.815, 23.415], [0.021, 1.838, 16.209], [0.261, 7.818, 23.422], [9.011, 5.154, 22.318], [1.925, 0.105, 20.073], [5.513, 1.27, 23.774], [7.262, 7.814, 23.418], [3.76, 1.309, 21.822], [8.885, 0.134, 19.981], [7.264, 9.282, 22.024], [5.513, 6.52, 23.788], [7.173, 1.491, 19.774], [0.26, 2.566, 23.412], [8.398, 1.755, 16.006], [5.512, 10.398, 22.305], [0.264, 6.565, 21.836], [9.009, 8.965, 23.846], [2.01, 10.401, 22.311], [5.509, 3.712, 23.835], [3.878, 6.644, 19.631], [0.433, 1.135, 12.005], [6.291, 3.908, 16.391], [7.274, 5.568, 18.114], [2.01, 1.274, 23.779], [9.01, 10.402, 22.312], [9.209, 9.262, 18.488], [2.014, 5.155, 22.312], [1.996, 4.773, 16.786], [9.008, 1.271, 23.785], [8.996, 5.405, 20.205], [5.591, 5.395, 20.176], [10.465, 0.366, 14.876], [4.436, 5.778, 17.897], [5.742, 1.341, 15.519], [4.765, 6.841, 15.649], [0.287, 4.979, 16.275], [6.706, 0.623, 17.869], [0.198, 9.248, 15.311], [0.292, 3.559, 15.245], [4.145, 7.611, 13.475], [8.844, 4.514, 16.472], [10.489, 8.393, 13.89], [10.469, 2.894, 17.978], [2.943, 3.307, 16.469], [8.717, 6.789, 13.837], [4.001, 2.984, 17.881], [7.301, 2.968, 18.328], [3.772, 10.418, 14.952], [1.948, 7.893, 12.699], [1.819, 9.244, 16.078], [2.118, 1.775, 16.208], [10.384, 5.595, 18.059], [6.829, 1.926, 16.568]]}, "structure_after_r2SCAN": {"cell_angstrom": [10.5, 10.5, 29.0], "elements": "O Si O Si O O Si Si O Si O Si O O O O Si O O O O Si Si O O O Si O O O O O Si O O O O Si O O O O Si O O Si Si Si O O O Si O O Si O O O O O O Si Si O O O O O Si Si Si Si O O O O O Hf O Hf O Hf O O O O Hf O O O Hf O O O Hf Hf O O O O O Hf O O O Hf O O O O O Hf Hf Hf Hf Hf Hf O O Hf O O O O Hf Hf O Hf O O Hf O Hf O O O O Hf Hf Hf O O O O O O O Ca V O V O O O O O V Ca O O Ca Ca O O O V", "tags": "1100011110000011101010000110011010101000100101000000110010011111111111001212111211112212122112111112212212221221121221222122121222221111221212111111111111111111111111", "positions_angstrom": [[3.653, 3.873, 14.741], [6.906, 2.157, 11.132], [5.775, 4.204, 5.415], [0.482, 7.724, 6.058], [7.397, 4.171, 7.425], [2.876, 3.613, 9.766], [5.709, 10.046, 10.908], [5.154, 7.489, 12.204], [6.586, 3.44, 12.103], [7.151, 4.893, 5.978], [1.87, 5.605, 8.294], [2.647, 4.184, 8.304], [4.549, 8.046, 6.316], [10.038, 4.964, 7.29], [6.919, 2.534, 9.543], [6.542, 5.189, 10.291], [6.198, 6.639, 9.693], [0.224, 9.252, 5.514], [7.494, 7.643, 9.638], [6.677, 8.81, 7.429], [5.757, 1.051, 11.513], [1.114, 0.074, 5.966], [10.056, 5.0, 5.658], [2.691, 8.866, 8.219], [0.391, 0.531, 7.335], [7.109, 6.813, 15.078], [2.859, 3.877, 11.344], [0.072, 7.45, 7.634], [1.223, 1.496, 5.185], [10.279, 5.801, 9.82], [1.64, 4.942, 11.654], [8.544, 4.627, 5.154], [2.806, 9.334, 9.805], [0.797, 4.043, 5.178], [2.698, 2.425, 12.002], [3.434, 2.932, 5.47], [6.939, 10.109, 9.841], [5.918, 7.465, 6.947], [4.088, 4.281, 7.568], [10.306, 6.548, 5.176], [4.957, 7.132, 10.637], [8.363, 1.619, 7.52], [0.286, 5.98, 8.314], [10.01, 3.497, 11.013], [2.669, 10.062, 6.02], [5.855, 4.816, 11.721], [9.507, 0.617, 8.142], [7.537, 9.067, 8.775], [5.611, 6.534, 8.24], [2.092, 7.518, 6.006], [8.942, 9.605, 8.247], [4.738, 3.371, 6.372], [8.337, 1.596, 11.633], [9.874, 1.261, 9.563], [7.131, 2.637, 7.909], [1.788, 3.089, 7.432], [9.849, 5.918, 12.361], [5.706, 2.26, 7.142], [6.842, 6.506, 6.01], [6.178, 6.194, 12.626], [4.415, 9.637, 10.092], [9.818, 1.887, 11.032], [7.47, 5.573, 15.964], [4.252, 4.598, 11.783], [5.423, 3.134, 19.472], [2.162, 8.212, 10.699], [5.995, 8.925, 12.132], [2.22, 0.324, 10.24], [2.043, 0.908, 11.766], [0.005, 5.018, 11.236], [1.808, 2.898, 5.794], [3.081, 8.616, 6.654], [9.499, 9.114, 16.077], [2.009, 9.388, 23.386], [9.049, 3.089, 19.642], [5.509, 9.386, 23.382], [7.322, 8.916, 17.861], [9.025, 4.514, 18.191], [5.5, 8.328, 19.425], [3.76, 2.989, 22.949], [1.999, 3.095, 19.378], [3.682, 2.062, 19.243], [2.638, 10.483, 12.916], [0.61, 8.788, 18.356], [3.762, 4.458, 21.558], [7.261, 4.457, 21.567], [5.527, 4.574, 17.99], [2.018, 6.945, 23.331], [0.14, 0.767, 17.532], [0.259, 4.461, 21.57], [7.258, 2.984, 22.953], [4.951, 9.341, 16.052], [5.572, 0.58, 19.717], [9.008, 6.944, 23.338], [2.051, 10.103, 17.688], [0.326, 2.06, 19.26], [3.785, 0.727, 17.718], [0.639, 6.634, 14.946], [2.049, 6.251, 19.682], [2.013, 4.137, 23.378], [7.263, 1.732, 21.367], [5.382, 9.803, 17.889], [3.767, 6.986, 21.372], [0.251, 1.735, 21.372], [9.027, 8.276, 19.55], [5.512, 5.576, 21.855], [0.257, 9.707, 21.573], [7.262, 6.985, 21.376], [3.343, 8.714, 18.258], [3.758, 9.706, 21.566], [9.007, 4.136, 23.386], [7.24, 7.354, 19.259], [0.238, 7.07, 19.289], [3.76, 8.238, 22.959], [0.038, 2.148, 15.818], [0.259, 8.24, 22.966], [9.009, 5.577, 21.862], [1.924, 0.551, 19.624], [5.51, 1.693, 23.318], [7.259, 8.237, 22.963], [3.758, 1.732, 21.367], [8.88, 0.547, 19.567], [7.261, 9.704, 21.568], [5.51, 6.942, 23.332], [7.183, 1.922, 19.32], [0.258, 2.989, 22.956], [8.438, 2.194, 15.538], [5.51, 10.82, 21.849], [0.261, 6.987, 21.381], [9.007, 9.388, 23.39], [2.007, 10.824, 21.855], [5.506, 4.134, 23.379], [3.883, 7.055, 19.188], [0.434, 1.192, 11.939], [6.357, 4.335, 15.896], [7.331, 5.952, 17.636], [2.007, 1.697, 23.323], [9.007, 10.824, 21.856], [9.202, 9.656, 18.076], [2.012, 5.577, 21.856], [2.123, 5.198, 16.565], [9.005, 1.694, 23.33], [9.003, 5.809, 19.75], [5.599, 5.782, 19.706], [10.426, 0.634, 14.541], [4.472, 6.211, 17.456], [5.776, 1.763, 15.091], [4.778, 7.254, 15.377], [0.486, 5.387, 15.924], [6.76, 1.034, 17.427], [0.192, 9.508, 14.917], [0.705, 3.876, 14.986], [3.976, 7.506, 13.262], [8.963, 4.949, 15.947], [10.396, 8.649, 13.512], [10.489, 3.296, 17.542], [2.777, 3.604, 16.028], [8.47, 7.293, 13.255], [3.97, 3.38, 17.383], [7.317, 3.386, 17.859], [3.776, 10.894, 14.714], [1.702, 7.42, 12.559], [1.788, 9.512, 15.73], [2.113, 1.928, 15.958], [10.422, 6.016, 17.63], [6.875, 2.345, 16.119]]}, "run_times": ["melt and quench of 2 cells with the learned potential PET-MAD, 64 runs (166 atoms): 2,355 to 5,177 s each on 4 vCPUs (AMD EPYC, Intel Xeon).", "r²SCAN relaxation, 128 runs (166 atoms): 123 to 894 s each on 16 vCPUs (AMD EPYC, Intel Xeon).", "HSE06 single point, 4 runs (166 atoms): 862 to 1,132 s each on 16 vCPUs (Intel Xeon)."]}